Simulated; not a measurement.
{"formula": "La2Rh3IrGa4", "space_group": "P-4m2", "property": "relaxed structure and formation energy", "method": {"name": "r²SCAN", "program": "dft", "known_error": "On alloys and other crystals with few anions or none in our tests, it missed measured formation enthalpies by 0.05 eV per atom and volumes by 1.5% on average. Its competing phases and elements may have used any of our builds. Put on one zero, their energies agreed within 0.13 meV per atom in nine of ten, but about one magnetic run in fifty ended in another state."}, "notes": ["A learned potential took the relaxation's first steps, and DFT finished it. No distortion of lower symmetry was looked for, except any that an order of spins or orbitals brings, so the crystal may be unstable against one.", "The values with spin–orbit coupling rest on a further run, with no atom moved. All the others leave it out.", "The hull is built from a list of measured and predicted phases of these elements, in the same method. Most of those were relaxed by a learned potential and then loosely by DFT, which in a few left the potential's cell as it was.", "In our tests the cohesive energies of 22 transition metals missed by 0.4 eV per atom on average, and a compound carries its elements' errors in proportion.", "The states at the Fermi level are averaged over about 0.1 eV.", "A label such as Rh1 counts that element's sites, in the structure's order.", "The formation energy is relative to double hcp La, fcc Rh, fcc Ir and α-Ga."], "structure": {"cell": {"a": 4.331, "c": 10.05}, "sites": [["La", "2g", 0, 0.5, 0.2387], ["Rh", "1a", 0, 0, 0], ["Rh", "2g", 0, 0.5, 0.6259], ["Ir", "1b", 0.5, 0.5, 0], ["Ga", "1c", 0.5, 0.5, 0.5], ["Ga", "1d", 0, 0, 0.5], ["Ga", "2g", 0, 0.5, 0.8761]], "relaxed_in": "r²SCAN", "before_relaxation": {"source": "a calculated one from the Alexandria database", "space_group": "P-4m2", "cell": {"a": 4.363, "c": 10.103}, "sites": [["La", "2g", 0, 0.5, 0.2374], ["Rh", "1a", 0, 0, 0], ["Rh", "2g", 0, 0.5, 0.6263], ["Ir", "1b", 0.5, 0.5, 0], ["Ga", "1c", 0.5, 0.5, 0.5], ["Ga", "1d", 0, 0, 0.5], ["Ga", "2g", 0, 0.5, 0.8747]]}}, "values": {"formation_energy_eV_per_atom": -0.87, "energy_above_hull_meV_per_atom": 12, "cohesive_energy_eV_per_atom": 5.14, "band_gap_eV": 0.0, "states_at_fermi_level_per_eV_per_atom": 0.44, "unenhanced_sommerfeld_coefficient_mJ_per_K2_per_mol_of_atoms": 1.03, "density_g_per_cm3": 9.32, "volume_Å3_per_atom": 18.85, "magnetic_order": "none", "formation_energy_with_spin_orbit_eV_per_atom": -0.866, "band_gap_with_spin_orbit_eV": 0.0, "states_at_fermi_level_with_spin_orbit_per_eV_per_atom": 0.44, "dimensions_of_bonding": 3, "is_polar": false, "nearest_neighbours_Å": {"Ir–Ga": 2.5, "Rh–Ga": 2.5, "La–Rh": 3.23}, "neighbours": {"La": "6 Rh (2 at 3.23 and 4 at 3.35 Å), 2 Ir at 3.23 Å and 8 Ga (4 at 3.27 and 4 at 3.40 Å)", "Rh1": "4 Ga at 2.50 Å, 4 Ir at 3.06 Å and 4 La at 3.23 Å [distorted cuboctahedron]", "Rh2": "5 Ga at 2.51 Å and 4 La at 3.35 Å", "Ir": "4 Ga at 2.50 Å, 4 Rh at 3.06 Å and 4 La at 3.23 Å [distorted cuboctahedron]", "Ga1 and Ga2": "4 Rh at 2.51 Å, 4 Ga at 3.06 Å and 4 La at 3.40 Å", "Ga3": "3 Rh (2 at 2.50 and 1 at 2.51 Å), 2 Ir at 2.50 Å and 4 La at 3.27 Å"}, "shortest_distances_of_other_pairs_Å": {"Rh–Rh": 3.97}, "lowest_mixture_of_other_formulas": [{"formula": "LaRh2Ga2", "space_group": "I4/mmm", "share_of_atoms": 0.5, "formation_energy_eV_per_atom": -0.9, "structure_is_from": "OQMD"}, {"formula": "LaRhIrGa2", "space_group": "I-4m2", "share_of_atoms": 0.5, "formation_energy_eV_per_atom": -0.864, "structure_is_from": "OQMD"}], "energy_above_that_mixture_meV_per_atom": 12}, "notes_on_the_results": {"notes": ["Another structure of this formula, one built by analogy with a form of La₂Rh₃IrGe₄, in space group P-4m2 too but with its atoms arranged differently, lies 12 meV per atom below the crystal. That structure has a formation energy of −0.882 eV per atom and 18.8 Å³ per atom, and is listed with 10 atoms in its primitive cell. On its own mesh of k-points, that structure's gap is zero in r²SCAN.", "No lower state came from starting with parallel or opposed spins."]}, "run_times": {"relaxation_and_ground_state": ["The learned potential PET-MAD, first guess at the structure, which DFT may not use (10 atoms): 11 s on 4 vCPUs (Intel Xeon).", "r²SCAN single point, 8 runs (10 atoms): from 13 s (196 k-points, light settings) to 35 s (486 k-points) on 4 vCPUs (AMD EPYC), summing to 3.2 min.", "r²SCAN single point, 4 runs (20 atoms, spin-polarised, light settings): from 18 s (98 k-points) to 31 s (96 k-points) on 16 vCPUs (AMD EPYC), summing to 97 s.", "r²SCAN relaxation (10 atoms, 196 k-points, 5 steps): 34 s on 4 vCPUs (AMD EPYC).", "r²SCAN single point with band energies (10 atoms, 256 k-points, bands at 126 k-points): 18 s on 16 vCPUs (AMD EPYC).", "r²SCAN single point with density of states (10 atoms, 147 k-points, 1,176-point k-mesh for the density of states): 29 s on 4 vCPUs (AMD EPYC).", "r²SCAN+SOC single point with density of states (10 atoms, 147 k-points, 1,176-point k-mesh for the density of states): 40 s on 16 vCPUs (AMD EPYC).", "Together these used 59 vCPU-minutes."]}}